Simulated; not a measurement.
{"formula": "CsLuMo2O8", "space_group": "P-3m1", "property": "electric field gradients and quadrupole couplings", "method": {"name": "r²SCAN", "program": "dft", "known_error": "In our tests on 74 crystals, 83 quadrupole couplings of various elements lay typically 10% from the measured ones, and within 25% four times in five, though small ones can be far off."}, "notes": ["The gradients are for atoms at rest. Vzz is the tensor's principal value of largest size. A coupling is the size of eQVzz/h, for the isotope's tabulated quadrupole moment Q (Stone, IAEA, INDC(NDS)-0833, 2021). A site's number counts its element's sites in the structure's order.", "Spin–orbit coupling is left out, which can move the gradients at and beside Lu. In our tests it moved some heavy elements' by next to nothing, and Bi's in Bi₂Se₃ by over half.", "The remaining notes are on the crystal's structure and ground state.", "In a wide-gap oxide of Ti, V, Nb, Ta, Mo or W, the gap in r²SCAN is typically 0 to 15% below the measured edge of absorption, by our tests."], "caution": "The crystal's structure or ground state is in some doubt; see the notes after the results.", "values": {"sites": {"Cs": {"Vzz_1e21_V_per_m2": -4.58, "asymmetry": 0.0, "isotope": "133Cs", "quadrupole_coupling_size_MHz": 0.38, "highest_NQR_line_MHz": 0.081}, "Lu": {"Vzz_1e21_V_per_m2": -5.59, "asymmetry": 0.0, "isotope": "175Lu", "quadrupole_coupling_size_MHz": 472, "highest_NQR_line_MHz": 101}, "Mo": {"Vzz_1e21_V_per_m2": 1.93, "asymmetry": 0.0, "isotope": "95Mo", "quadrupole_coupling_size_MHz": 1.03, "highest_NQR_line_MHz": 0.308}, "O1": {"Vzz_1e21_V_per_m2": 0.52, "asymmetry": 0.0, "Vzz_axis": "along c (towards a neighbouring Mo)", "isotope": "17O", "quadrupole_coupling_size_MHz": 0.324, "highest_NQR_line_MHz": 0.097}, "O2": {"Vzz_1e21_V_per_m2": 2.56, "asymmetry": 0.46, "Vzz_axis": "towards a neighbouring Mo", "isotope": "17O", "quadrupole_coupling_size_MHz": 1.58, "highest_NQR_line_MHz": 0.457}}}, "structure": {"cell": {"a": 5.954, "c": 8.151}, "sites": [["Cs", "1a", 0, 0, 0], ["Lu", "1b", 0, 0, 0.5], ["Mo", "2d", "1/3", "2/3", 0.2686], ["O", "2d", "1/3", "2/3", 0.0574], ["O", "6i", 0.1696, 0.8304, 0.3379]], "relaxed_in": "r²SCAN", "starting_structure": "a calculated one from the Materials Project"}, "ground_state": {"method": "r²SCAN", "program": "dft", "energy_above_hull_meV_per_atom": 8, "magnetic_order": "none"}, "notes_on_the_results": {"notes": ["By Löwdin's projections, O1's p orbital along the axis of Vzz holds 1.53 electrons, and the two across it 1.59 each on average; O2's p orbital along the axis of Vzz holds 1.55 electrons, and the two across it 1.66 each on average. These counts move charge from anions to cations, so they compare only between sites with like neighbours, and to about 0.03 electron. In our tests an imbalance of under 0.2 electron followed the gradient poorly.", "The remaining notes are on the crystal's structure and ground state.", "The crystal lies 8 meV per atom above another structure of this formula, one built by analogy with a form of CsTmMo₂O₈, in space group P2/c."]}, "run_times": {"this_property": ["r²SCAN single point with electric field gradients (12 atoms, 240 k-points): 22 s on 4 vCPUs (Intel Xeon).", "r²SCAN single point (12 atoms, 240 k-points): 28 s on 4 vCPUs (Intel Xeon).", "Together these used 3.3 vCPU-minutes."]}}